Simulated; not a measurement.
{"series": "Loss of X from SiMe3X as a radical, in the gas", "what_changes": "the ligand X", "about": "These values are gathered from the members' own records, and the series may have further members that aren't given here. A pair of members is compared in the methods that have both. The methods disagree on it if two put it in opposite orders, each by more than any stated margin, and it's otherwise too close to tell if one is within that margin. Signs are counted likewise. A percentage is null where the mean size is within the margin. Agreement between methods doesn't show that they're right.", "quantities": [{"quantity": "the reaction's enthalpy at 298 K, in kJ/mol", "methods_and_checks": ["Single points, in Gaussian bases, on PBE0-D3(BJ) structures, with shared vibrational and spin–orbit terms. CCSD(T) is in a triple-zeta basis, with MP2's correction to quadruple zeta. A member may never have been made. The check that follows covers only the members that are marked as within it. On 36 measured main-group bond enthalpies (nearly all to H, halogens or alkyls, and none of them to Ga or In), ωB97M-V is off by a mean of 10 kJ/mol (3.1%), and passes the marks that were set beforehand."], "members": [{"member": "SiCpMe3 (X = Cp)", "ωB97M-V": 325.2, "PBE0-D3(BJ)": 305.7, "r²SCAN-D4": 292.3, "ωB97M(2)": 326.8, "CCSD(T)": 320.8}, {"member": "Si(allyl)Me3 (X = allyl, allyl)", "note": "The DFT code warned of allyl in CCSD(T) (reference not lowest), so that method's value is less sure.", "ωB97M-V": 327.1, "PBE0-D3(BJ)": 301.3, "r²SCAN-D4": 282.5, "ωB97M(2)": 327.1, "CCSD(T)": 319.2}, {"member": "SiHMe3 (X = H)", "note": "It's within the check.", "ωB97M-V": 399.4, "PBE0-D3(BJ)": 373.8, "r²SCAN-D4": 375.7, "ωB97M(2)": 397.2, "CCSD(T)": 394.9}, {"member": "SiMe4 (X = Me)", "note": "It's within the check.", "ωB97M-V": 395.7, "PBE0-D3(BJ)": 372.7, "r²SCAN-D4": 356.8, "ωB97M(2)": 393.4, "CCSD(T)": 384.4}, {"member": "SiMe3Et (X = Et)", "note": "It's within the check.", "ωB97M-V": 376.0, "PBE0-D3(BJ)": 350.9, "r²SCAN-D4": 334.2, "ωB97M(2)": 375.2, "CCSD(T)": 368.3}, {"member": "SiMe3(nPr) (X = nPr, propyl)", "note": "It's within the check.", "ωB97M-V": 378.8, "PBE0-D3(BJ)": 353.6, "r²SCAN-D4": 337.2, "ωB97M(2)": 378.1, "CCSD(T)": 371.3}, {"member": "SiMe3(iPr) (X = iPr, isopropyl)", "note": "It's within the check.", "ωB97M-V": 361.2, "PBE0-D3(BJ)": 333.4, "r²SCAN-D4": 316.4, "ωB97M(2)": 361.7, "CCSD(T)": 356.3}, {"member": "SiMe3(nBu) (X = nBu, butyl)", "note": "It's within the check.", "ωB97M-V": 379.3, "PBE0-D3(BJ)": 354.1, "r²SCAN-D4": 337.6, "ωB97M(2)": 378.7, "CCSD(T)": 371.9}, {"member": "SiMe3(iBu) (X = iBu, isobutyl)", "note": "It's within the check.", "ωB97M-V": 378.2, "PBE0-D3(BJ)": 352.3, "r²SCAN-D4": 335.8, "ωB97M(2)": 376.5, "CCSD(T)": 369.7}, {"member": "SiMe3(tBu) (X = tBu, tert-butyl)", "note": "It's within the check.", "ωB97M-V": 352.4, "PBE0-D3(BJ)": 320.5, "r²SCAN-D4": 303.7, "ωB97M(2)": 353.5, "CCSD(T)": 349.0}, {"member": "SiMe3(CH2tBu) (X = CH2tBu, neopentyl)", "note": "It's within the check.", "ωB97M-V": 377.2, "PBE0-D3(BJ)": 350.5, "r²SCAN-D4": 333.8, "ωB97M(2)": 374.5, "CCSD(T)": 367.7}, {"member": "SiMe3(CH2SiMe3) (X = CH2SiMe3, trimethylsilylmethyl)", "note": "It's within the check.", "ωB97M-V": 394.0, "PBE0-D3(BJ)": 370.7, "r²SCAN-D4": 353.2, "ωB97M(2)": 391.6, "CCSD(T)": 384.2}, {"member": "SiMe3(CH2Ph) (X = CH2Ph, benzyl)", "note": "It's within the check.", "ωB97M-V": 344.4, "PBE0-D3(BJ)": 319.0, "r²SCAN-D4": 301.2, "ωB97M(2)": 344.2, "CCSD(T)": 335.8}, {"member": "SiMe3(CF3) (X = CF3, trifluoromethyl)", "note": "It's within the check.", "ωB97M-V": 402.9, "PBE0-D3(BJ)": 365.5, "r²SCAN-D4": 358.6, "ωB97M(2)": 396.2, "CCSD(T)": 390.3}, {"member": "SiMe3(vinyl) (X = vinyl, vinyl)", "ωB97M-V": 426.5, "PBE0-D3(BJ)": 402.3, "r²SCAN-D4": 386.4, "ωB97M(2)": 426.2, "CCSD(T)": 418.2}, {"member": "SiMe3(SiH3) (X = SiH3, silyl)", "note": "It's within the check.", "ωB97M-V": 333.3, "PBE0-D3(BJ)": 317.0, "r²SCAN-D4": 303.3, "ωB97M(2)": 329.4, "CCSD(T)": 325.8}, {"member": "SiMe3(SiMe3) (X = SiMe3, trimethylsilyl)", "note": "It's within the check.", "ωB97M-V": 338.4, "PBE0-D3(BJ)": 318.0, "r²SCAN-D4": 303.2, "ωB97M(2)": 333.2, "CCSD(T)": 331.1}, {"member": "SiMe3(SiCl3) (X = SiCl3, trichlorosilyl)", "note": "It's within the check.", "ωB97M-V": 354.7, "PBE0-D3(BJ)": 335.5, "r²SCAN-D4": 318.8, "ωB97M(2)": 351.5, "CCSD(T)": 347.8}, {"member": "SiMe3(GeH3) (X = GeH3, germyl)", "note": "It's within the check.", "ωB97M-V": 316.5, "PBE0-D3(BJ)": 306.7, "r²SCAN-D4": 295.9, "ωB97M(2)": 319.7, "CCSD(T)": 318.0}, {"member": "SiMe3F (X = F)", "note": "It's within the check.", "ωB97M-V": 671.9, "PBE0-D3(BJ)": 640.6, "r²SCAN-D4": 651.3, "ωB97M(2)": 666.1, "CCSD(T)": 666.7}, {"member": "SiMe3Cl (X = Cl)", "note": "It's within the check.", "ωB97M-V": 501.9, "PBE0-D3(BJ)": 481.5, "r²SCAN-D4": 481.4, "ωB97M(2)": 495.1, "CCSD(T)": 486.7}, {"member": "SiMe3Br (X = Br)", "note": "It's within the check.", "ωB97M-V": 421.2, "PBE0-D3(BJ)": 411.5, "r²SCAN-D4": 410.6, "ωB97M(2)": 425.1, "CCSD(T)": 419.8}, {"member": "SiMe3I (X = I)", "note": "It's within the check.", "ωB97M-V": 338.3, "PBE0-D3(BJ)": 333.5, "r²SCAN-D4": 326.7, "ωB97M(2)": 345.3, "CCSD(T)": 339.7}, {"member": "SiMe3(NCO) (X = NCO, isocyanato)", "ωB97M-V": 525.6, "PBE0-D3(BJ)": 507.8, "r²SCAN-D4": 498.7, "ωB97M(2)": 527.0, "CCSD(T)": 518.4}, {"member": "SiMe3(NH2) (X = NH2, amido)", "ωB97M-V": 461.5, "PBE0-D3(BJ)": 434.2, "r²SCAN-D4": 425.0, "ωB97M(2)": 459.8, "CCSD(T)": 451.4}, {"member": "SiMe3(NHMe) (X = NHMe, methylamido)", "ωB97M-V": 429.8, "PBE0-D3(BJ)": 401.4, "r²SCAN-D4": 389.5, "ωB97M(2)": 429.7, "CCSD(T)": 424.1}, {"member": "SiMe3(NHEt) (X = NHEt, ethylamido)", "ωB97M-V": 430.9, "PBE0-D3(BJ)": 402.6, "r²SCAN-D4": 390.7, "ωB97M(2)": 430.8, "CCSD(T)": 425.8}, {"member": "SiMe3(NHiPr) (X = NHiPr, isopropylamido)", "ωB97M-V": 436.0, "PBE0-D3(BJ)": 407.5, "r²SCAN-D4": 395.7, "ωB97M(2)": 435.5, "CCSD(T)": 430.0}, {"member": "SiMe3(NHtBu) (X = NHtBu, tert-butylamido)", "ωB97M-V": 433.3, "PBE0-D3(BJ)": 403.5, "r²SCAN-D4": 391.5, "ωB97M(2)": 431.6, "CCSD(T)": 425.9}, {"member": "SiMe3(NMe2) (X = NMe2, dimethylamido)", "ωB97M-V": 403.3, "PBE0-D3(BJ)": 374.0, "r²SCAN-D4": 360.4, "ωB97M(2)": 404.1, "CCSD(T)": 399.9}, {"member": "SiMe3(NEtMe) (X = NEtMe, ethylmethylamido)", "ωB97M-V": 400.8, "PBE0-D3(BJ)": 371.4, "r²SCAN-D4": 357.3, "ωB97M(2)": 401.2, "CCSD(T)": 397.7}, {"member": "SiMe3(NEt2) (X = NEt2, diethylamido)", "ωB97M-V": 399.6, "PBE0-D3(BJ)": 369.8, "r²SCAN-D4": 355.6, "ωB97M(2)": 399.8, "CCSD(T)": 396.8}, {"member": "SiMe3(NiPr2) (X = NiPr2, diisopropylamido)", "ωB97M-V": 392.1, "PBE0-D3(BJ)": 361.1, "r²SCAN-D4": 344.8, "ωB97M(2)": 389.5, "CCSD(T)": 385.6}, {"member": "SiMe3(NC4H8) (X = NC4H8, pyrrolidino)", "ωB97M-V": 399.2, "PBE0-D3(BJ)": 369.0, "r²SCAN-D4": 355.1, "ωB97M(2)": 400.4, "CCSD(T)": 396.0}, {"member": "SiMe3(NHSiMe3) (X = NHSiMe3, trimethylsilylamido)", "ωB97M-V": 489.3, "PBE0-D3(BJ)": 461.9, "r²SCAN-D4": 450.0, "ωB97M(2)": 488.7, "CCSD(T)": 484.1}, {"member": "SiMe3(NSi2H6) (X = NSi2H6, disilylamido)", "ωB97M-V": 492.7, "PBE0-D3(BJ)": 464.8, "r²SCAN-D4": 449.6, "ωB97M(2)": 493.8, "CCSD(T)": 489.9}, {"member": "SiMe3(hmds) (X = hmds, bis(trimethylsilyl)amido)", "ωB97M-V": 465.5, "PBE0-D3(BJ)": 434.9, "r²SCAN-D4": 417.7, "ωB97M(2)": 462.8, "CCSD(T)": 460.4}, {"member": "SiMe3(OH) (X = OH, hydroxo)", "ωB97M-V": 550.5, "PBE0-D3(BJ)": 521.0, "r²SCAN-D4": 522.1, "ωB97M(2)": 549.1, "CCSD(T)": 545.2}, {"member": "SiMe3(OMe) (X = OMe, methoxo)", "ωB97M-V": 492.1, "PBE0-D3(BJ)": 458.9, "r²SCAN-D4": 455.4, "ωB97M(2)": 493.7, "CCSD(T)": 494.7}, {"member": "SiMe3(OEt) (X = OEt, ethoxo)", "ωB97M-V": 492.9, "PBE0-D3(BJ)": 459.3, "r²SCAN-D4": 455.8, "ωB97M(2)": 495.2, "CCSD(T)": 496.7}, {"member": "SiMe3(OiPr) (X = OiPr, isopropoxo)", "ωB97M-V": 501.7, "PBE0-D3(BJ)": 468.1, "r²SCAN-D4": 464.0, "ωB97M(2)": 502.5, "CCSD(T)": 503.0}, {"member": "SiMe3(OtBu) (X = OtBu, tert-butoxo)", "ωB97M-V": 497.3, "PBE0-D3(BJ)": 463.0, "r²SCAN-D4": 458.4, "ωB97M(2)": 496.4, "CCSD(T)": 497.5}, {"member": "SiMe3(OCH2CF3) (X = OCH2CF3, 2,2,2-trifluoroethoxo)", "ωB97M-V": 505.2, "PBE0-D3(BJ)": 470.5, "r²SCAN-D4": 467.2, "ωB97M(2)": 505.5, "CCSD(T)": 506.3}, {"member": "SiMe3(OPh) (X = OPh, phenoxo)", "ωB97M-V": 430.3, "PBE0-D3(BJ)": 400.4, "r²SCAN-D4": 392.9, "ωB97M(2)": 429.7, "CCSD(T)": 425.5}, {"member": "SiMe3(OSiH3) (X = OSiH3, siloxo)", "ωB97M-V": 572.3, "PBE0-D3(BJ)": 541.2, "r²SCAN-D4": 537.1, "ωB97M(2)": 573.5, "CCSD(T)": 574.6}, {"member": "SiMe3(SH) (X = SH, sulfanyl)", "ωB97M-V": 402.8, "PBE0-D3(BJ)": 385.8, "r²SCAN-D4": 379.2, "ωB97M(2)": 399.4, "CCSD(T)": 391.3}, {"member": "SiMe3(SMe) (X = SMe, methanethiolato)", "ωB97M-V": 380.8, "PBE0-D3(BJ)": 362.3, "r²SCAN-D4": 354.3, "ωB97M(2)": 378.7, "CCSD(T)": 372.7}, {"member": "SiMe3(StBu) (X = StBu, tert-butanethiolato)", "ωB97M-V": 381.1, "PBE0-D3(BJ)": 361.7, "r²SCAN-D4": 353.6, "ωB97M(2)": 377.8, "CCSD(T)": 372.0}, {"member": "SiMe3(O2CH) (X = O2CH, formato)", "note": "CCSD(T) is unsure for O2CH, whose T1 diagnostic is 0.050. The DFT code warned of O2CH in CCSD(T) (other roots, reference not lowest), so that method's value is less sure.", "ωB97M-V": 532.2, "PBE0-D3(BJ)": 488.0, "r²SCAN-D4": 468.4, "ωB97M(2)": 525.6, "CCSD(T)": 526.5}, {"member": "SiMe3(OAc) (X = OAc, acetato)", "note": "The DFT code warned of OAc in CCSD(T) (other roots, reference not lowest), so that method's value is less sure.", "ωB97M-V": 526.6, "PBE0-D3(BJ)": 482.8, "r²SCAN-D4": 465.7, "ωB97M(2)": 517.7, "CCSD(T)": 517.0}, {"member": "SiMe3(acac) (X = acac, acetylacetonato)", "ωB97M-V": 415.0, "PBE0-D3(BJ)": 389.4, "r²SCAN-D4": 383.2, "ωB97M(2)": 413.2, "CCSD(T)": 409.9}, {"member": "SiMe3(hfac) (X = hfac, hexafluoroacetylacetonato)", "ωB97M-V": 455.8, "PBE0-D3(BJ)": 427.6, "r²SCAN-D4": 422.3, "ωB97M(2)": 452.2, "CCSD(T)": 449.1}, {"member": "SiMe3(Me-amd) (X = Me-amd, N,N'-dimethylacetamidinato)", "note": "The DFT code warned of Me-amd in CCSD(T) (reference not lowest), so that method's value is less sure.", "ωB97M-V": 407.1, "PBE0-D3(BJ)": 377.1, "r²SCAN-D4": 363.1, "ωB97M(2)": 407.6, "CCSD(T)": 401.4}, {"member": "SiMe3(iPr-amd) (X = iPr-amd, N,N'-diisopropylacetamidinato)", "ωB97M-V": 394.6, "PBE0-D3(BJ)": 364.7, "r²SCAN-D4": 348.1, "ωB97M(2)": 392.3, "CCSD(T)": 387.0}, {"member": "SiMe3(dmae) (X = dmae, 2-dimethylaminoethoxo)", "ωB97M-V": 494.6, "PBE0-D3(BJ)": 450.1, "r²SCAN-D4": 432.6, "ωB97M(2)": 493.2, "CCSD(T)": 497.9}, {"member": "SiMe3(dmp) (X = dmp, 3-dimethylaminopropyl)", "ωB97M-V": 379.8, "PBE0-D3(BJ)": 354.5, "r²SCAN-D4": 338.0, "ωB97M(2)": 379.0, "CCSD(T)": 372.2}], "agreement": {"margin": 4.0, "all methods": {"on_each_member's_sign": {"agree": 56, "disagree": 0}, "on_each_pair's_order": {"agree": 1378, "disagree": 39, "too_close_to_tell": 123}}, "PBE0-D3(BJ) against ωB97M-V": {"on_each_member's_sign": {"agree": 56, "disagree": 0}, "on_each_pair's_order": {"agree": 1410, "disagree": 13, "too_close_to_tell": 117}, "mean_difference": -26.9, "mean_absolute_difference_as_percent_of_the_mean_size": 6.3, "mean_absolute_difference_in_changes_between_members_as_percent_of_their_mean_size": 10.4}, "r²SCAN-D4 against ωB97M-V": {"on_each_member's_sign": {"agree": 56, "disagree": 0}, "on_each_pair's_order": {"agree": 1402, "disagree": 22, "too_close_to_tell": 116}, "mean_difference": -38.0, "mean_absolute_difference_as_percent_of_the_mean_size": 8.9, "mean_absolute_difference_in_changes_between_members_as_percent_of_their_mean_size": 14.3}, "ωB97M(2) against ωB97M-V": {"on_each_member's_sign": {"agree": 56, "disagree": 0}, "on_each_pair's_order": {"agree": 1438, "disagree": 0, "too_close_to_tell": 102}, "mean_difference": -1.13, "mean_absolute_difference_as_percent_of_the_mean_size": 0.5, "mean_absolute_difference_in_changes_between_members_as_percent_of_their_mean_size": 3.8}, "CCSD(T) against ωB97M-V": {"on_each_member's_sign": {"agree": 56, "disagree": 0}, "on_each_pair's_order": {"agree": 1440, "disagree": 4, "too_close_to_tell": 96}, "mean_difference": -5.41, "mean_absolute_difference_as_percent_of_the_mean_size": 1.4, "mean_absolute_difference_in_changes_between_members_as_percent_of_their_mean_size": 5.8}}}, {"quantity": "the length of the bond that breaks, in Å", "methods_and_checks": ["Relaxed in PBE0-D3(BJ), in the DFT code. On 33 measured gas-phase bond lengths, PBE0-D3(BJ) is off by a mean of 0.009 Å (0.5%), and passes the marks that were set beforehand."], "members": [{"member": "SiHMe3 (X = H)", "PBE0-D3(BJ)": 1.493}, {"member": "SiMe4 (X = Me)", "PBE0-D3(BJ)": 1.876}, {"member": "SiMe3Et (X = Et)", "PBE0-D3(BJ)": 1.883}, {"member": "SiMe3(nPr) (X = nPr, propyl)", "PBE0-D3(BJ)": 1.882}, {"member": "SiMe3(iPr) (X = iPr, isopropyl)", "PBE0-D3(BJ)": 1.893}, {"member": "SiMe3(nBu) (X = nBu, butyl)", "PBE0-D3(BJ)": 1.882}, {"member": "SiMe3(iBu) (X = iBu, isobutyl)", "PBE0-D3(BJ)": 1.888}, {"member": "SiMe3(tBu) (X = tBu, tert-butyl)", "PBE0-D3(BJ)": 1.906}, {"member": "SiMe3(CH2tBu) (X = CH2tBu, neopentyl)", "PBE0-D3(BJ)": 1.891}, {"member": "SiMe3(CH2SiMe3) (X = CH2SiMe3, trimethylsilylmethyl)", "PBE0-D3(BJ)": 1.877}, {"member": "SiMe3(CH2Ph) (X = CH2Ph, benzyl)", "PBE0-D3(BJ)": 1.896}, {"member": "SiMe3(CF3) (X = CF3, trifluoromethyl)", "PBE0-D3(BJ)": 1.939}, {"member": "SiMe3(vinyl) (X = vinyl, vinyl)", "PBE0-D3(BJ)": 1.869}, {"member": "SiMe3(SiH3) (X = SiH3, silyl)", "PBE0-D3(BJ)": 2.347}, {"member": "SiMe3(SiMe3) (X = SiMe3, trimethylsilyl)", "PBE0-D3(BJ)": 2.349}, {"member": "SiMe3(SiCl3) (X = SiCl3, trichlorosilyl)", "PBE0-D3(BJ)": 2.339}, {"member": "SiMe3(GeH3) (X = GeH3, germyl)", "PBE0-D3(BJ)": 2.378}, {"member": "SiMe3F (X = F)", "PBE0-D3(BJ)": 1.615}, {"member": "SiMe3Cl (X = Cl)", "PBE0-D3(BJ)": 2.082}, {"member": "SiMe3Br (X = Br)", "PBE0-D3(BJ)": 2.248}, {"member": "SiMe3I (X = I)", "PBE0-D3(BJ)": 2.475}, {"member": "SiMe3(NCO) (X = NCO, isocyanato)", "PBE0-D3(BJ)": 1.729}, {"member": "SiMe3(NH2) (X = NH2, amido)", "PBE0-D3(BJ)": 1.732}, {"member": "SiMe3(NHMe) (X = NHMe, methylamido)", "PBE0-D3(BJ)": 1.729}, {"member": "SiMe3(NHEt) (X = NHEt, ethylamido)", "PBE0-D3(BJ)": 1.725}, {"member": "SiMe3(NHiPr) (X = NHiPr, isopropylamido)", "PBE0-D3(BJ)": 1.724}, {"member": "SiMe3(NHtBu) (X = NHtBu, tert-butylamido)", "PBE0-D3(BJ)": 1.73}, {"member": "SiMe3(NMe2) (X = NMe2, dimethylamido)", "PBE0-D3(BJ)": 1.735}, {"member": "SiMe3(NEtMe) (X = NEtMe, ethylmethylamido)", "PBE0-D3(BJ)": 1.733}, {"member": "SiMe3(NEt2) (X = NEt2, diethylamido)", "PBE0-D3(BJ)": 1.729}, {"member": "SiMe3(NiPr2) (X = NiPr2, diisopropylamido)", "PBE0-D3(BJ)": 1.735}, {"member": "SiMe3(NC4H8) (X = NC4H8, pyrrolidino)", "PBE0-D3(BJ)": 1.731}, {"member": "SiMe3(NHSiMe3) (X = NHSiMe3, trimethylsilylamido)", "PBE0-D3(BJ)": 1.733}, {"member": "SiMe3(NSi2H6) (X = NSi2H6, disilylamido)", "PBE0-D3(BJ)": 1.755}, {"member": "SiMe3(hmds) (X = hmds, bis(trimethylsilyl)amido)", "PBE0-D3(BJ)": 1.753}, {"member": "SiMe3(OH) (X = OH, hydroxo)", "PBE0-D3(BJ)": 1.661}, {"member": "SiMe3(OMe) (X = OMe, methoxo)", "PBE0-D3(BJ)": 1.656}, {"member": "SiMe3(OEt) (X = OEt, ethoxo)", "PBE0-D3(BJ)": 1.655}, {"member": "SiMe3(OiPr) (X = OiPr, isopropoxo)", "PBE0-D3(BJ)": 1.653}, {"member": "SiMe3(OtBu) (X = OtBu, tert-butoxo)", "PBE0-D3(BJ)": 1.648}, {"member": "SiMe3(OCH2CF3) (X = OCH2CF3, 2,2,2-trifluoroethoxo)", "PBE0-D3(BJ)": 1.67}, {"member": "SiMe3(OPh) (X = OPh, phenoxo)", "PBE0-D3(BJ)": 1.671}, {"member": "SiMe3(OSiH3) (X = OSiH3, siloxo)", "PBE0-D3(BJ)": 1.653}, {"member": "SiMe3(SH) (X = SH, sulfanyl)", "PBE0-D3(BJ)": 2.159}, {"member": "SiMe3(SMe) (X = SMe, methanethiolato)", "PBE0-D3(BJ)": 2.146}, {"member": "SiMe3(StBu) (X = StBu, tert-butanethiolato)", "PBE0-D3(BJ)": 2.149}]}]}